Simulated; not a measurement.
{"formula": "La5Pd2Au2", "space_group": "Cmce", "property": "relaxed structure and formation energy", "method": {"name": "r²SCAN", "program": "our DFT code", "known_error": "On alloys and other crystals with few anions or none in our tests, it missed measured formation enthalpies by 0.05 eV per atom and volumes by 1.5% on average. Its competing phases and elements may have used any of our builds. Put on one zero, their energies agreed within 0.13 meV per atom in nine of ten, but about one magnetic run in fifty ended in another state."}, "notes": ["A learned potential took the relaxation's first steps, and DFT finished it. No distortion of lower symmetry was looked for, except any that an order of spins or orbitals brings, so the crystal may be unstable against one.", "The values with spin–orbit coupling rest on a further run, with no atom moved. All the others leave it out. In our tests on six compounds, our DFT code and VASP differed by 0.01 eV per atom on average in the coupling's effect on the formation energy.", "The hull is built from a list of measured and predicted phases of these elements, in the same method. Most of those were relaxed by a learned potential and then loosely by DFT, which in a few left the potential's cell as it was.", "In our tests the cohesive energies of 22 transition metals missed by 0.4 eV per atom on average, and a compound carries its elements' errors in proportion.", "The states at the Fermi level are averaged over about 0.1 eV.", "A label such as La1 counts that element's sites, in the structure's order.", "The formation energy is relative to double hcp La, fcc Pd (ferromagnetic in r²SCAN, unlike the real metal; the moments lower that metal by about 10 meV per Pd atom) and fcc Au.", "Our list of phases has no other structure of this formula, so none was compared."], "values": {"formation_energy_eV_per_atom": -0.731, "energy_above_hull_meV_per_atom": 55, "cohesive_energy_eV_per_atom": 4.59, "band_gap_eV": 0.0, "states_at_fermi_level_per_eV_per_atom": 1.0, "unenhanced_sommerfeld_coefficient_mJ_per_K2_per_mol_of_atoms": 2.36, "density_g_per_cm3": 8.58, "volume_Å3_per_atom": 27.99, "magnetic_order": "none", "formation_energy_with_spin_orbit_eV_per_atom": -0.744, "band_gap_with_spin_orbit_eV": 0.0, "states_at_fermi_level_with_spin_orbit_per_eV_per_atom": 0.99, "dimensions_of_bonding": 3, "is_polar": false, "nearest_neighbours_Å": {"Pd–Pd": 2.85, "La–Pd": 3.05, "La–Au": 3.12}, "neighbours": {"La1": "4 Pd (2 at 3.05 and 2 at 3.13 Å), 2 Au at 3.40 Å and 8 La (4 at 3.65 and 4 at 3.69 Å)", "La2": "3 Au (1 at 3.12, 1 at 3.16 and 1 at 3.17 Å), 3 Pd (1 at 3.16, 1 at 3.22 and 1 at 3.28 Å) and 4 La at 3.65 to 3.93 Å", "Pd": "1 Pd at 2.85 Å and 8 La at 3.05 to 3.28 Å", "Au": "7 La at 3.12 to 3.40 Å"}, "lowest_mixture_of_other_formulas": [{"formula": "LaPd", "space_group": "Cmcm", "share_of_atoms": 0.444, "formation_energy_eV_per_atom": -0.844, "structure_is_from": "the Materials Project"}, {"formula": "La2Au", "space_group": "Pnma", "share_of_atoms": 0.333, "formation_energy_eV_per_atom": -0.632, "structure_is_from": "the Materials Project"}, {"formula": "LaAu", "space_group": "Cmcm", "share_of_atoms": 0.222, "formation_energy_eV_per_atom": -0.9, "structure_is_from": "the Materials Project"}], "energy_above_that_mixture_meV_per_atom": 55}, "structure": {"cell": {"a": 16.347, "b": 7.707, "c": 7.999}, "sites": [["La", "4a", 0, 0, 0], ["La", "16g", 0.1364, 0.1695, 0.3297], ["Pd", "8f", 0, 0.128, 0.6284], ["Au", "8d", 0.2082, 0, 0]], "relaxed_in": "r²SCAN", "before_relaxation": {"source": "a calculated one from the Alexandria database", "space_group": "Cmce", "cell": {"a": 16.249, "b": 7.779, "c": 8.038}, "sites": [["La", "4a", 0, 0, 0], ["La", "16g", 0.1353, 0.1704, 0.3295], ["Pd", "8f", 0, 0.1291, 0.6284], ["Au", "8d", 0.2087, 0, 0]]}}, "notes_on_the_results": {"notes": ["No lower state came from starting with parallel or opposed spins."]}, "run_times": {"relaxation_and_ground_state": ["The learned potential PET-MAD, first guess at the structure, which DFT may not use (18 atoms): 10 s on 4 vCPUs (AMD EPYC).", "Our DFT code, r²SCAN single point, 2 runs (18 atoms): 48 s (16 k-points, spin-polarised) and 56 s (90 k-points, light settings) on 4 vCPUs (Intel Xeon).", "Our DFT code, r²SCAN single point, 15 runs (18 atoms): from 26 s to 2.1 min (both of those: 90 k-points, spin-polarised, light settings) on 16 vCPUs (Intel Xeon), summing to 13 min.", "Our DFT code, r²SCAN relaxation (18 atoms, 90 k-points, 6 steps): 50 s on 16 vCPUs (Intel Xeon).", "Our DFT code, r²SCAN single point with band energies (18 atoms, 90 k-points, bands at 100 k-points): 48 s on 16 vCPUs (Intel Xeon).", "Our DFT code, r²SCAN single point with density of states (18 atoms, 36 k-points, 288-point k-mesh for the density of states): 40 s on 16 vCPUs (Intel Xeon).", "Our DFT code, r²SCAN+SOC single point with density of states (18 atoms, 36 k-points, 288-point k-mesh for the density of states): 2.1 min on 16 vCPUs (Intel Xeon).", "Together these used 4.7 vCPU-hours."]}}